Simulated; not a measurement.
{"formula": "Ba2MnF6", "space_group": "P-3m1", "property": "infrared spectrum", "method": {"name": "r²SCAN+U (U = 1.7 eV on Mn), from the harmonic vibrations at Γ and the Born charges, with those charges from Berry phases, and with the electronic permittivity in HSE06", "program": "dft", "known_error": "In our tests of r²SCAN on 200 measured infrared and Raman lines of 41 crystals, half of the frequencies were within 1.6% and nine in ten within 7%, soft ones worst, but no intensity was compared with a measurement; none of those tests was on a magnet."}, "notes": ["In our tests HSE06's electronic permittivity was 5% below the measured one in MnO, and 7 to 25% below PBEsol+U's in four oxides.", "By symmetry, the optical modes are 3A1g + 4Eg, seen in Raman spectra alone; 3A2u + 4Eu, seen in infrared spectra alone; and A1u + A2g, seen in neither.", "Only a few kinds of bond are examined in naming a mode's motion, so it may also stretch others.", "The magnetic order has less symmetry than the atoms, and the modes are averaged over its domains, so any splitting that it causes is left out.", "The lines are at their harmonic, transverse frequencies, and a negative one is imaginary. Stability away from Γ wasn't calculated. Intensities are areas, averaged over directions and for a mole of the formula as it's written. A relative one has the largest as 100, and is null where symmetry forbids the line. Brackets give the direction of the field that is absorbed. Only the main shares of the kinetic energy are given.", "The remaining notes are on the crystal's structure and ground state.", "In our tests on five chlorides and bromides, the gap in r²SCAN with a U was up to 1.5 eV too narrow. We have tested no fluoride, whose gap may be several eV too narrow.", "r²SCAN+U can choose the wrong magnetic order, or give one to a crystal that really has none."], "caution": "Some of these results are doubtful; see the notes after them.", "structure": {"cell": {"a": 5.949, "c": 4.426}, "sites": [["Ba", "2d", "1/3", "2/3", 0.2677], ["Mn", "1a", 0, 0, 0], ["F", "6i", 0.1768, 0.8232, 0.7619]], "relaxed_in": "r²SCAN+U (U = 1.7 eV on Mn)", "starting_structure": "a calculated one from the Alexandria database"}, "values": {"infrared_active_lines": 7, "strongest_line_cm-1": null, "as_calculated_for_the_unstable_structure": {"strongest_line_cm-1": 93, "its_intensity_km_per_mol": 747, "total_intensity_km_per_mol": 2163, "highest_polar_longitudinal_frequency_cm-1": 443, "lines": [{"frequency_cm-1": -93, "symmetry": "A2g", "relative_intensity": null, "raman_active": false, "kinetic_energy": "F 100%", "motion": "turns MnF₆ groups"}, {"frequency_cm-1": 89, "symmetry": "Eg", "relative_intensity": null, "raman_active": true, "kinetic_energy": "Ba 85%"}, {"frequency_cm-1": 93, "symmetry": "Eu (⊥ c)", "relative_intensity": 100, "raman_active": false, "kinetic_energy": "F 64%, Ba 32%"}, {"frequency_cm-1": 107, "symmetry": "A1g", "relative_intensity": null, "raman_active": true, "kinetic_energy": "Ba 100%"}, {"frequency_cm-1": 125, "symmetry": "A2u (∥ c)", "relative_intensity": 10, "raman_active": false, "kinetic_energy": "Mn 54%, Ba 31%"}, {"frequency_cm-1": 147, "symmetry": "A1u", "relative_intensity": null, "raman_active": false, "kinetic_energy": "F 100%", "motion": "bends MnF₆ groups"}, {"frequency_cm-1": 157, "symmetry": "Eg", "relative_intensity": null, "raman_active": true, "kinetic_energy": "F 89%", "motion": "turns MnF₆ groups"}, {"frequency_cm-1": 187, "symmetry": "A2u (∥ c)", "relative_intensity": 66, "raman_active": false, "kinetic_energy": "F 71%, Mn 22%", "motion": "bends MnF₆ groups"}, {"frequency_cm-1": 215, "symmetry": "Eu (⊥ c)", "relative_intensity": 0, "raman_active": false, "kinetic_energy": "F 76%, Mn 19%", "motion": "bends MnF₆ groups"}, {"frequency_cm-1": 217, "symmetry": "Eg", "relative_intensity": null, "raman_active": true, "kinetic_energy": "F 97%", "motion": "bends MnF₆ groups"}, {"frequency_cm-1": 225, "symmetry": "Eu (⊥ c)", "relative_intensity": 23, "raman_active": false, "kinetic_energy": "F 62%, Mn 37%", "motion": "bends MnF₆ groups"}, {"frequency_cm-1": 275, "symmetry": "A1g", "relative_intensity": null, "raman_active": true, "kinetic_energy": "F 100%", "motion": "bends MnF₆ groups"}, {"frequency_cm-1": 279, "symmetry": "Eg", "relative_intensity": null, "raman_active": true, "kinetic_energy": "F 100%", "motion": "stretches Mn–F antisymmetrically"}, {"frequency_cm-1": 366, "symmetry": "Eu (⊥ c)", "relative_intensity": 67, "raman_active": false, "kinetic_energy": "F 73%, Mn 27%", "motion": "stretches Mn–F antisymmetrically"}, {"frequency_cm-1": 378, "symmetry": "A2u (∥ c)", "relative_intensity": 23, "raman_active": false, "kinetic_energy": "F 88%", "motion": "stretches Mn–F antisymmetrically"}, {"frequency_cm-1": 441, "symmetry": "A1g", "relative_intensity": null, "raman_active": true, "kinetic_energy": "F 100%", "motion": "stretches Mn–F symmetrically"}]}}, "ground_state": {"method": "r²SCAN+U", "program": "dft", "energy_above_hull_meV_per_atom": 12, "magnetic_order": "antiferromagnetic", "kind_of_order_is_decided_in_this_method": false}, "notes_on_the_results": {"notes": ["No line or strength counts as a value, since the structure is unstable.", "The Born charges, as means over directions and each element's atoms, are 2.71 for Ba, 2.30 for Mn and −1.29 for F.", "An imaginary frequency means that in r²SCAN+U the crystal would distort along that vibration. Moving the atoms along the vibration at 93i cm⁻¹ would lower the space group to P-3.", "The remaining notes are on the crystal's structure and ground state.", "The magnetic order is undecided, since the lowest states are too close to rank with confidence.", "The gap depends on the order: in r²SCAN+U and on the same k-points, another state, with a net moment of 5.0 μB per formula unit, has a gap that is 0.17 eV narrower."]}, "run_times": {"this_property": ["r²SCAN+U finite-difference Γ-point phonons with their ground state (18 atoms, 36 k-points, spin-polarised): 95 s on 16 vCPUs (AMD EPYC).", "r²SCAN+U single point with Berry-phase polarisation, 17 runs (18 atoms, 4×4×4 k-mesh, spin-polarised): 8 to 23 s each on 16 vCPUs (AMD EPYC), summing to 4.9 min.", "HSE06 single point (18 atoms, 16 k-points, spin-polarised): 17 s on 16 vCPUs (AMD EPYC).", "HSE06 DFPT permittivity and Born charges with their ground state (18 atoms, 16 k-points, further k-points of its own for the field's response, spin-polarised): 1.9 min on 32 vCPUs (AMD EPYC).", "Together these used 2.8 vCPU-hours."]}}